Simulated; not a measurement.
{"formula": "BaCu2(PO4)2", "space_group": "P-1", "property": "band gap and magnetic moments under pressure", "method": {"name": "r²SCAN, from cells of slightly less and more volume with the shape and atoms relaxed, at 0 K", "program": "dft", "known_error": "In our tests of r²SCAN on nine mostly stiff crystals without moments, the gap's dE/d ln V was on average 1.0 eV from the measured one and its dE/dP 7 meV per GPa, though a soft crystal's error per GPa can be many times that, and those tests say nothing of a magnet's slopes."}, "notes": ["The remaining notes are on the crystal's structure and ground state.", "r²SCAN can choose the wrong magnetic order, or give one to a crystal that really has none."], "caution": "The crystal's structure or ground state is in some doubt; see the notes after the results.", "values": {"gap_slope_with_pressure_meV_per_GPa": -27.5, "gap_slope_with_log_volume_eV": 1.52, "least_direct_gap_slope_with_log_volume_eV": 1.46, "log_moment_slope_with_log_volume": 0.02, "hydrostatic_bulk_modulus_GPa": 55.3}, "structure": {"cell": {"a": 4.759, "b": 4.82, "c": 8.101, "alpha": 87.34, "beta": 75.86, "gamma": 63.86}, "sites": [["Ba", "1a", 0, 0, 0], ["Cu", "2i", 0.3241, 0.8129, 0.4917], ["P", "2i", 0.1811, 0.394, 0.2743], ["O", "2i", 0.149, 0.7138, 0.3251], ["O", "2i", 0.1519, 0.6106, 0.6713], ["O", "2i", 0.3034, 0.333, 0.0824], ["O", "2i", 0.4243, 0.1315, 0.3626]], "relaxed_in": "r²SCAN", "starting_structure": "a calculated one from the Open Quantum Materials Database"}, "ground_state": {"method": "r²SCAN", "program": "dft", "energy_above_hull_meV_per_atom": 10, "band_gap_eV": 1.63, "magnetic_order": "antiferromagnetic"}, "notes_on_the_results": {"notes": ["With 2% less and more volume (steps of 0.02 in ln V), and the shape and atoms relaxed, in the same magnetic order, the pressure changes by +1.17 and −1.04 GPa, which is a bulk modulus of 55.3 GPa. Each 1% of volume changes a by 0.15%, b by 0.10% and c by 0.49%, and the angles too.", "The r²SCAN gap changes by −32 meV when squeezed and by +29 meV when stretched, so dE/d ln V is 1.52 eV and dE/dP is −27.5 meV per GPa.", "The least direct gap changes by −31 meV when squeezed and by +27 meV when stretched, so its dE/d ln V is 1.46 eV and its dE/dP is −26.3 meV per GPa.", "The integral of the spin density's size, which is 0.15 μB per atom, changes by −0.04% when squeezed and by +0.03% when stretched, so d ln m/d ln V is 0.02.", "The remaining notes are on the crystal's structure and ground state.", "The crystal's relaxation began in space group R-3 with 13 atoms in the primitive cell, and didn't keep that symmetry.", "Without a U, the gap in r²SCAN of a compound with moments on an open d shell can be several times too narrow."]}, "run_times": {"this_property": ["r²SCAN relaxation in a fixed cell, 11 runs (13 atoms, 256 k-points, spin-polarised): from 50 s (2 steps) to 3.3 min (6 steps) on 16 vCPUs (Intel Xeon), summing to 20 min.", "r²SCAN single point with band energies, 3 runs (13 atoms, 256 k-points, bands at 88 k-points, spin-polarised): 54 to 61 s each on 16 vCPUs (Intel Xeon), summing to 2.8 min.", "Together these used 6.0 vCPU-hours."]}}